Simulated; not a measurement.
{"formula": "Y2Zn2Ga3", "space_group": "Cmcm", "property": "plasma frequency and Fermi velocity", "method": {"name": "r²SCAN", "program": "The DFT code and BoltzTraP2 26.3.1", "known_error": "In our tests on 28 metals, its plasma frequencies missed the measured ones by 13% in the median and were mostly too high, most of all in the magnets Fe and FeSn, at 1.7 and 2.6 times the measured."}, "notes": ["BoltzTraP2 interpolated the bands from 144 irreducible k-points. The sums over the Fermi surface are at 300 K, without spin–orbit coupling. The plasma frequency is Drude's, unscreened. All electrons are taken to have one mean free path λ, which isn't calculated. Correlations that make electrons heavier are left out."], "values": {"plasma_frequency_eV": 3.04, "rms_fermi_velocity_1e5_m_per_s": 5.03, "resistivity_times_mean_free_path_1e-16_ohm_m2": 29.1, "lowest_plasma_frequency_eV": 2.15, "highest_plasma_frequency_eV": 4.22, "resistivity_times_mean_free_path_along_best_axis_1e-16_ohm_m2": 15.8, "resistivity_times_mean_free_path_along_worst_axis_1e-16_ohm_m2": 59.0}, "structure": {"cell": {"a": 4.269, "b": 18.465, "c": 6.873}, "sites": [["Y", "4c", 0, 0.0501, 0.25], ["Y", "4c", 0, 0.8425, 0.25], ["Zn", "8f", 0, 0.3151, 0.5635], ["Ga", "4c", 0, 0.2241, 0.25], ["Ga", "8f", 0, 0.44, 0.0718]], "relaxed_in": "r²SCAN", "starting_structure": "a calculated one from the Alexandria database"}, "ground_state": {"method": "r²SCAN", "program": "dft", "energy_above_hull_meV_per_atom": 7, "magnetic_order": "none"}, "notes_on_the_results": {"notes": ["The plasma frequency is 4.22 eV along a, 2.30 along c and 2.15 along b, with a root mean square of 3.04. On their own k-mesh, these sums have 0.27 states per eV and atom at the Fermi level.", "The resistivity times λ is 15.8 × 10⁻¹⁶ Ω m² along a, 43.8 along c and 59.0 along b, with a harmonic mean of 29.1."]}, "run_times": {"this_property": ["r²SCAN single point with band energies, 3 runs (14 atoms, 162 k-points): from 12 s (bands at 80 k-points) to 28 s (bands at 320 k-points) on 16 vCPUs (AMD EPYC), summing to 57 s.", "BoltzTraP2, band interpolation and Boltzmann transport, 2 runs (14 atoms): 3 s (4 bands, 80 irreducible k-points) and 3 s (5 bands, 144 irreducible k-points) on 4 vCPUs (Intel Xeon).", "Together these used 16 vCPU-minutes."]}}